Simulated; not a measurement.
{"formula": "Cu2ZnSiTe2Se2", "space_group": "C2", "property": "spontaneous polarisation and its reversal", "method": {"name": "r²SCAN, with a search for a non-polar structure from which the Berry phase could be followed, at 0 K", "program": "The DFT code, with our own scripts for that search", "known_error": "The error of these figures isn't known, since our tests against measurement counted no such run."}, "notes": ["Of six far references that were found, DFT was given only the one that a learned potential, PET-OMat, chose after relaxing each itself. No value here is the potential's.", "References were sought only in the crystal's primitive cell. An antipolar order that needs a larger cell wasn't tried, and could lie far lower, even below the crystal.", "The search can miss a real ferroelectric, as in our tests it did NaNO₂, which reverses by turning its groups.", "The values leave out spin–orbit coupling.", "The remaining notes are on the crystal's structure and ground state.", "r²SCAN puts Cu's and Ag's filled d levels too high, so such a compound's gap is typically 0.6 to 1.1 eV too narrow, and can close."], "caution": "Some of these results are doubtful; see the notes after them.", "structure": {"cell": {"a": 12.779, "b": 5.76, "c": 5.737, "beta": 115.88}, "sites": [["Cu", "4c", 0.2498, 0, 0.2779], ["Zn", "2a", 0, 0.4869, 0], ["Si", "2b", 0, 0.0264, 0.5], ["Te", "4c", 0.1314, 0.7658, 0.8697], ["Se", "4c", 0.1234, 0.2446, 0.3836]], "relaxed_in": "r²SCAN", "starting_structure": "a calculated one from the Open Quantum Materials Database"}, "values": {"spontaneous_polarisation_μC_per_cm2": null, "switching_barrier_upper_bound_meV_per_atom": null, "polar_well_depth_upper_bound_meV_per_atom": null, "ideal_switching_field_upper_bound_MV_per_cm": null}, "ground_state": {"method": "r²SCAN", "program": "dft", "energy_above_hull_meV_per_atom": 37, "magnetic_order": "none"}, "notes_on_the_results": {"notes": ["This run failed a check, so its figures are only in these notes, as calculated, and aren't given as values. The non-polar structure that was found is so distant that, without a firm path to it, it says little of the polar well.", "No polarisation or barrier is given. The reference is a non-polar structure halfway to the reversed crystal, but it has no gap, or one under 0.15 eV, in r²SCAN (whose gaps are usually too narrow). Each atom is taken straight to a nearby place of its kind in the reversed copy, so routes on which a group turns far, and most on which layers slide, aren't tried.", "Relaxed with its symmetry held, the reference has space group Immm, and came out 687 meV per atom above the crystal.", "With its own axes and origin, it has a = 3.813 Å, b = 5.639 Å and c = 17.413 Å, with Cu at 4i (0, 0, 0.221), Zn at 2a (0, 0, 0), Si at 2c (0.5, 0.5, 0), Te at 4j (0.5, 0, 0.1234) and Se at 4i (0, 0, 0.353).", "The reference lies so high that it says little of how firmly the crystal is polar, and no depth is given for the polar well.", "The search found only far references, which take a large shear, or a shift of over 1.2 Å for some atom or 0.56 Å as a root mean square. A real crystal may well not switch by so long a route."]}, "run_times": {"this_property": ["The learned potential PET-OMat, screening of polarisation-switching paths (8 atoms, 6 paths): 37 s on 4 vCPUs (AMD EPYC).", "r²SCAN relaxation (8 atoms, 120 k-points, 12 steps): 34 s on 4 vCPUs (AMD EPYC).", "r²SCAN relaxation (8 atoms, 240 k-points, 6 steps): 12 s on 16 vCPUs (AMD EPYC).", "r²SCAN single point (8 atoms, 480 k-points): 26 s on 4 vCPUs (AMD EPYC).", "Together these used 9.7 vCPU-minutes."]}}